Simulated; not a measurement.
{"formula": "Sc3OCl7", "space_group": "P3m1", "property": "band gap", "method": {"name": "HSE06, without phonons or spin–orbit coupling, but for the values that name the coupling", "program": "dft", "known_error": "In our tests on crystals other than halides to which it gave 4 to 6 eV, HSE06 missed 14 measured band gaps by 0.4 eV on average, nearly always too narrow, and 28 edges of absorption by as much, either way."}, "notes": ["HSE06's band edges were sought on its k-mesh, at points where the ground state's bands lie at or near their edges, and where its own levels pointed to a narrower gap. So a place that symmetry doesn't fix is usually taken from those bands, and is only rough.", "Coordinates of k are in the reciprocal axes of the conventional cell."], "structure": {"cell": {"a": 7.085, "c": 5.83}, "sites": [["Sc", "3d", 0.1538, 0.8462, 0], ["O", "1a", 0, 0, 0.1185], ["Cl", "1b", "1/3", "2/3", 0.7524], ["Cl", "3d", 0.4977, 0.5023, 0.2303], ["Cl", "3d", 0.833, 0.167, 0.7399]], "relaxed_in": "r²SCAN+rVV10", "starting_structure": "a calculated one from the Alexandria database"}, "values": {"band_gap_eV": 4.96, "gap_type": "indirect, but nearly direct", "valence_top_at": "near k = (0.33, 0, 0.29)", "conduction_bottom_at": "Γ", "least_direct_gap_eV": 4.98, "least_direct_gap_at": "Γ", "band_gap_with_spin_orbit_eV": 4.95}, "ground_state": {"method": "r²SCAN+rVV10", "program": "dft", "energy_above_hull_meV_per_atom": 51, "band_gap_eV": 3.87, "magnetic_order": "none"}, "notes_on_the_results": {"notes": ["The gap with spin–orbit coupling is HSE06's, less the 0.01 eV that the coupling takes from the gap in r²SCAN on this structure.", "In r²SCAN the coupling makes the gap direct."]}, "run_times": {"this_property": ["HSE06 single point with band energies (11 atoms, 36 k-points, bands at 4 k-points): 28 s on 16 vCPUs (Intel Xeon).", "r²SCAN single point, 2 runs (11 atoms): 14 s (48 k-points) and 27 s (189 k-points) on 4 vCPUs (Intel Xeon).", "r²SCAN single point with band energies, 5 runs (11 atoms, 48 k-points): from 18 s (bands at 12 k-points) to 24 s (bands at 55 k-points) on 4 vCPUs (Intel Xeon), summing to 1.7 min.", "r²SCAN+SOC single point with band energies (11 atoms, 48 k-points, with a search for the band edges over many further k-points): 18 s on 16 vCPUs (Intel Xeon).", "Together these used 22 vCPU-minutes.", "Of these, the runs added for a study of the band edges with spin–orbit coupling (methods run: r²SCAN, r²SCAN+SOC) used 14 vCPU-minutes.", "A calculation may also rest on runs that weren't added for it."]}}